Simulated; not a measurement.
{"fragment": "SiH3CH2CHCH2", "formula": "SiC3H8", "face": "NiSi₂(111)", "about": "Part of a network of reactions for the thermal atomic layer deposition of NiSi2 on itself. The slab was cut from the crystal at rev-vdW-DF2's lattice (a = 5.437 Å), and is 10.9 Å thick, with its lowest 50% of atoms held and Si outermost. In rev-vdW-DF2 it had the lowest surface energy of 18 endings of 9 low-index faces that aren't polar, each in its smallest cell, at chemical potentials midway between those of the film's equilibria with its two neighbouring solids. In rev-vdW-DF2's tests of this slab with Cl, CO and an adatom, a finer k-mesh than the energies' moved an energy of adsorption by up to 0.02 eV (2.5%), a wider cell (where the site was the same) by 0.009 eV (1.1%), and more held layers by 0.01 eV (1.2%), where the percentages are of those energies' mean size.", "method": "Plane-wave PAW DFT. rev-vdW-DF2 made the structures and vibrations, from starts that learned potentials proposed, and r²SCAN+rVV10, optB88-vdW and RPBE are single points on those structures. optB88-vdW is close kin to rev-vdW-DF2, so their agreement shows little, and RPBE has no dispersion, so it binds large fragments too weakly. A star marks what is adsorbed. Each fragment is alone in its cell on a clean face, where a film that grows is crowded and rough. Energies are electronic, with no zero-point energy unless they say so. The slab is Ni36Si72, with its lowest 54 atoms held, in a cell of 1.15 nm² by 30 Å, with a dipole correction. Its k-mesh is 2×2 shifted for structures and 3×3 shifted for energies, which are extrapolated from a Gaussian smearing of 0.2 eV. Each energy had a search for lower electronic states. rev-vdW-DF2's also tested for a magnet, and the other methods have spin only where it found one. Free molecules and solids were relaxed in rev-vdW-DF2 too, in cells and meshes of their own, and each method has one cutoff for them and the slab. Atoms count as bonded within 1.22 times the sum of their covalent radii plus 0.1 Å, and hollows of different stacking aren't told apart. Wavenumbers are with the slab held still, so by the reduced mass the stretch of a bond to one of its atoms is too low, by up to about half where that atom is much the lighter.", "search": "The learned potential PET-MAD relaxed 112 starts, which were made by bringing the free molecule down onto the face, so a form that lies behind a barrier isn't among them. It then tried 64 changes to the lowest. Another learned potential relaxed 144 more starts. DFT relaxed 2 of the proposed structures.", "known_errors": ["Against 9 binding energies of H, O and small molecules on Ru, Rh and Ir, derived from measurements, the mean absolute error was 0.33 eV (29% of the mean size) in rev-vdW-DF2, 0.49 (43%) in r²SCAN+rVV10, 0.33 (29%) in optB88-vdW and 0.29 (25%) in RPBE. In rev-vdW-DF2, all of them were too strong. RPBE's error is mostly that of NH₃ and two alkanes, which it binds too weakly or not at all. In rev-vdW-DF2, 7 differences between them of over 0.2 eV (0.61 on average) were 25% off, and 100% had the right sign. So rev-vdW-DF2 missed our pass mark (0.2 eV and 25%, with differences under 50% off and 85% right in sign). Trends between faces are barely tested. No measured case had a halogen, a precursor or a large ligand, or was on Mo or a compound.", "A random 75 early fragments were searched again, about three times as hard and from another seed. In rev-vdW-DF2 that found a state over 0.1 eV lower (3% of a mean formation energy) in 6 of them, by at most 0.8 eV. The larger ones among them had had about 50 to 65 starts on PET-MAD, where later ones have 112."], "adsorption_energy_eV": {"reaction": "SiH3CH2CHCH2(g) → SiH3CH2CHCH2*", "rev-vdW-DF2": -1.07, "r²SCAN+rVV10": -1.22, "optB88-vdW": -1.12, "RPBE": -0.25, "range": "0.97 eV, 106% of their mean size (0.15 eV without RPBE)", "signs": "agree"}, "formation_energy_eV": {"reaction": "3 CH4(g) + SiH4(g) → SiH3CH2CHCH2* + 4 H2(g)", "rev-vdW-DF2": 1.97, "r²SCAN+rVV10": 2.18, "optB88-vdW": 1.89, "RPBE": 3.12, "range": "1.23 eV, 54% of their mean size (0.29 eV without RPBE)", "signs": "agree"}, "desorption": {"about": "Whole, by detailed balance with an ideal gas, assuming that every collision sticks with no barrier, on 15 sites a nm². It may react sooner. The adsorbate's atoms vibrate harmonically on a rigid slab, with imaginary modes and those under 50 cm⁻¹ raised to that, which understates the entropy of what is loosely bound.", "°C": [200, 300, 400], "rev-vdW-DF2_zero_point_change_on_adsorbing_eV": 0.04, "free_energy_of_adsorption_at_10_Pa_eV": {"rev-vdW-DF2": [0.34, 0.62, 0.91], "r²SCAN+rVV10": [0.18, 0.46, 0.75], "optB88-vdW": [0.29, 0.57, 0.85]}, "log10_rate_constant_per_s": {"rev-vdW-DF2": [7.6, 9.4, 10.7], "r²SCAN+rVV10": [5.9, 8.0, 9.5], "optB88-vdW": [7.0, 9.0, 10.3], "range": [1.7, 1.4, 1.2]}, "unbound_at_this_structure_or_too_weakly_bound_for_a_rate_in": ["RPBE"]}, "in_rev-vdW-DF2": {"bonded": "C to 1 Si (×2)", "bonds_to_the_slab_Å": {"C1–Si(s)": [1.95], "C4–Si(s)": [1.98]}, "own_bonds_Å": {"C1–C4": 1.57, "C4–C6": 1.54, "C6–Si9": 1.89, "Si9–H10": 1.49, "Si9–H11": 1.49, "Si9–H12": 1.49}, "bader_charge_e": -1.1, "bader_charges_e": {"C1": -0.62, "C4": -0.53, "C6": -0.67, "Si9": 2.65}, "work_function_eV": {"clean": 4.74, "with_it": 4.63}, "largest_move_of_a_slab_atom_Å": 0.28, "wavenumbers_cm-1": "36 64 102 144 147 171 231 362 455 510 553 624 679 722 796 865 906 926 933 990 1046 1066 1129 1182 1199 1267 1367 1385 2148 2160 2161 2891 2904 2919 2939 2958", "poses_and_their_eV_above_it_on_the_structures_mesh": [["C to 1 Si (×2)", 0.0], ["C to 1 Si (×2)", 0.02]], "structure_Å": "C1 0.00 0.00 1.79; H2 1.00 -0.30 2.14; H3 -0.37 0.76 2.49; C4 -0.95 -1.25 1.83; H5 -1.95 -0.90 2.15; C6 -0.45 -2.31 2.83; H7 0.54 -2.68 2.51; H8 -1.12 -3.19 2.82; Si9 -0.34 -1.72 4.62; H10 -1.64 -1.11 5.02; H11 0.74 -0.70 4.81; H12 -0.04 -2.88 5.52; Si(s) 0.38 0.86 0.08; Si(s) -1.34 -2.11 0.09"}, "run_times": ["a search for a fragment's poses with the learned potential PET-MAD (120 atoms): 1,538 s on 16 vCPUs (AMD EPYC).", "relaxations with a learned potential, and not DFT (120 atoms): 30 s on one shared H100.", "rev-vdW-DF2 relaxation of a slab, 3 runs (108 to 120 atoms): 33 to 288 s each on 16 vCPUs (AMD EPYC).", "rev-vdW-DF2 single point on a slab, with a search for lower electronic states, 3 runs (108 to 120 atoms): 26 to 341 s each on 16 vCPUs (AMD EPYC).", "r²SCAN+rVV10 single point on a slab, with a search for lower electronic states, 2 runs (108 to 120 atoms): 154 to 325 s each on 16 vCPUs (AMD EPYC).", "optB88-vdW single point on a slab, with a search for lower electronic states, 2 runs (108 to 120 atoms): 47 to 89 s each on 16 vCPUs (AMD EPYC).", "RPBE single point on a slab, with a search for lower electronic states, 2 runs (108 to 120 atoms): 34 to 68 s each on 16 vCPUs (AMD EPYC).", "rev-vdW-DF2 force constants of an adsorbate by finite differences in the DFT code, 2 runs (120 atoms): 516 to 844 s each on 16 vCPUs (AMD EPYC)."]}